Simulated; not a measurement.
{"formula": "Mo2Be3B2", "space_group": "C2/m", "property": "relaxed structure and formation energy", "method": {"name": "r²SCAN", "program": "dft", "known_error": "On alloys and other crystals with few anions or none in our tests, it missed measured formation enthalpies by 0.05 eV per atom and volumes by 1.5% on average. Its competing phases and elements may have used any of our builds. Put on one zero, their energies agreed within 0.13 meV per atom in nine of ten, but about one magnetic run in fifty ended in another state."}, "notes": ["A learned potential took the relaxation's first steps, and DFT finished it. No distortion of lower symmetry was looked for, except any that an order of spins or orbitals brings, so the crystal may be unstable against one.", "The hull is built from a list of measured and predicted phases of these elements, in the same method. Most of those were relaxed by a learned potential and then loosely by DFT, which in a few left the potential's cell as it was.", "In our tests the cohesive energies of 22 transition metals missed by 0.4 eV per atom on average, and a compound carries its elements' errors in proportion.", "The states at the Fermi level are averaged over about 0.1 eV.", "A label such as Be1 counts that element's sites, in the structure's order.", "The formation energy is relative to bcc Mo, hcp Be and α-rhombohedral B.", "Our list of phases has no other structure of this formula, so none was compared."], "values": {"formation_energy_eV_per_atom": -0.352, "energy_above_hull_meV_per_atom": 8, "cohesive_energy_eV_per_atom": 5.36, "band_gap_eV": 0.0, "states_at_fermi_level_per_eV_per_atom": 0.25, "unenhanced_sommerfeld_coefficient_mJ_per_K2_per_mol_of_atoms": 0.6, "density_g_per_cm3": 6.11, "volume_Å3_per_atom": 9.33, "magnetic_order": "none", "dimensions_of_bonding": 3, "is_polar": false, "nearest_neighbours_Å": {"B–B": 1.79, "Be–B": 2.01, "Mo–B": 2.32}, "neighbours": {"Mo": "5 B (2 at 2.32 and 3 at 2.33 Å), 7 Be at 2.42 to 2.70 Å and 5 Mo (2 at 2.86, 1 at 2.94 and 2 at 3.14 Å)", "Be1": "2 B at 2.14 Å (180° apart), 6 Be (4 at 2.39 and 2 at 2.51 Å) and 4 Mo at 2.42 Å", "Be2": "2 B at 2.01 Å (102° apart), 5 Be (2 at 2.28, 2 at 2.39 and 1 at 2.51 Å) and 5 Mo at 2.51 to 2.70 Å", "B": "1 B at 1.79 Å, 3 Be (2 at 2.01 and 1 at 2.14 Å) and 5 Mo (2 at 2.32 and 3 at 2.33 Å)"}, "lowest_mixture_of_other_formulas": [{"formula": "MoBeB", "space_group": "P6_3/mmc", "share_of_atoms": 0.771, "formation_energy_eV_per_atom": -0.409, "structure_is_from": "our own calculations"}, {"formula": "MoBe12", "space_group": "I4/mmm", "share_of_atoms": 0.186, "formation_energy_eV_per_atom": -0.131, "structure_is_from": "the Materials Project"}, {"formula": "MoB2", "space_group": "R-3m", "share_of_atoms": 0.043, "formation_energy_eV_per_atom": -0.449, "structure_is_from": "the Materials Project"}], "energy_above_that_mixture_meV_per_atom": 8}, "structure": {"cell": {"a": 8.091, "b": 3.136, "c": 5.257, "beta": 101.53}, "sites": [["Mo", "4i", 0.3746, 0, 0.6675], ["Be", "2a", 0, 0, 0], ["Be", "4i", 0.3151, 0, 0.1438], ["B", "4i", 0.0838, 0, 0.6396]], "relaxed_in": "r²SCAN", "before_relaxation": {"source": "a calculated one from the Alexandria database", "space_group": "C2/m", "cell": {"a": 8.11, "b": 3.147, "c": 5.284, "beta": 101.58}, "sites": [["Mo", "4i", 0.3743, 0, 0.6686], ["Be", "2a", 0, 0, 0], ["Be", "4i", 0.3152, 0, 0.1437], ["B", "4i", 0.0836, 0, 0.6405]]}}, "notes_on_the_results": {"notes": ["The relaxed crystal is itself among the listed phases, one from Alexandria.", "No moments survive from a start with parallel spins.", "Its electrons could fill whole bands, but these overlap the next by at least 1.03 eV."]}, "run_times": {"relaxation_and_ground_state": ["The learned potential PET-MAD, first guess at the structure, which DFT may not use (7 atoms): 15 s on 4 vCPUs (Intel Xeon).", "r²SCAN single point, 4 runs (7 atoms): from 5 s (162 k-points, spin-polarised) to 17 s (576 k-points, spin-polarised, light settings) on 4 vCPUs, summing to 43 s.", "r²SCAN relaxation, 2 runs (7 atoms): 10 s (576 k-points, 7 steps) and 34 s (1,512 k-points, 5 steps) on 4 vCPUs (Intel Xeon 6975P-C).", "r²SCAN single point with band energies (7 atoms, 784 k-points, bands at 962 k-points): 11 s on 4 vCPUs (Intel Xeon 6975P-C).", "Together these used 7.5 vCPU-minutes."]}}